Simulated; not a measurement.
{"formula": "NiRuGa2", "space_group": "Fm-3m", "property": "orbital make-up of the electronic states", "method": {"name": "r²SCAN, with Löwdin's projections of the states", "program": "our DFT code", "known_error": "In our tests on 61 crystals, our DFT code and VASP agreed within 0.05 eV on a centre and 1 point on a share nine times in ten, but another choice of orbitals often changes a share by 10 to 60% of itself, and typically moves a centre by 0.1 eV, or by 0.3 for an early metal's d and 0.7 for a metal's p."}, "notes": ["Our DFT code projects the states on free atoms' orbitals, made orthogonal by Löwdin's method, and our own script averages over energy, so counts and shares are approximate.", "A shell's centre is the mean energy of the middle 80% of its filled states, over all its element's atoms, and its marks are the means around their 10% and 90% points. Its count includes its share of the bonds, so a formally empty shell has one too.", "Energies are from the Fermi level, and states are counted down to −12 eV, or −17 for Ga 4s and Ga 4p. A shell may have gaps between its marks, so its centre is a mean and needn't be a level. Weight in a distant band can pull a mark far out, and the centre too.", "Densities of states are of both spins, and are converged to about 5%, except beside narrow peaks and in dips. Those at the Fermi level are averaged over about 0.1 eV, so beside a steep edge they take in its tail.", "The rest of the states lies in shells that aren't named, such as most elements' outer s, or in no orbital, as between the atoms. Most metals' empty p shells aren't projected on, so their neighbours' counts and shares take in part of that weight."], "structure": {"cell": {"a": 5.89}, "sites": [["Ni", "4a", 0, 0, 0], ["Ru", "4b", 0.5, 0.5, 0.5], ["Ga", "8c", 0.25, 0.25, 0.25]], "relaxed_in": "r²SCAN", "starting_structure": "a calculated one from the Alexandria database"}, "values": {"filled_shells": {"Ni 3d": {"electrons_per_atom": 8.9, "centre_eV": -2.42, "lower_mark_eV": -4.0, "upper_mark_eV": -1.4}, "Ru 4d": {"electrons_per_atom": 7.6, "centre_eV": -2.74, "lower_mark_eV": -5.8, "upper_mark_eV": -1.1}, "Ga 4s": {"electrons_per_atom": 1.0, "centre_eV": -8.17, "lower_mark_eV": -10.7, "upper_mark_eV": -5.3}, "Ga 4p": {"electrons_per_atom": 2.2, "centre_eV": -4.85, "lower_mark_eV": -9.1, "upper_mark_eV": -1.8}}, "states_at_the_fermi_level_per_eV_per_atom": 0.44, "mean_states_per_eV_per_atom_in_ranges_from_the_fermi_level": {"−1.5 to 0 eV": 0.47, "−0.3 to 0 eV": 0.35, "0 to 0.3 eV": 0.5, "0 to 1.5 eV": 0.46}, "shares_at_the_fermi_level_percent": {"Ru 4d": 41, "Ni 3d": 33, "Ga 4p": 18, "Ga 4s": 3, "the rest": 5}, "states_at_the_fermi_level_per_eV_per_atom_of_its_element": {"Ni 3d": 0.58, "Ru 4d": 0.73, "Ga 4s": 0.023, "Ga 4p": 0.16}}, "ground_state": {"method": "r²SCAN", "program": "our DFT code", "energy_above_hull_meV_per_atom": 59, "magnetic_order": "none"}, "notes_on_the_results": {"notes": ["Within 1.5 eV of the Fermi level the density of states, per eV and atom and averaged over about 0.1 eV, is highest (2.08) at the lower end of that range. Within 1.5 eV of the Fermi level it is lowest (0.19) at −0.35 eV.", "The remaining notes are on the crystal's structure and ground state.", "Another structure of this formula, one from OQMD in space group P4/mmm, lies 50 meV per atom below the crystal."]}, "run_times": {"this_property": ["Our DFT code, r²SCAN single point with density of states (4 atoms, 10×10×10 k-mesh, 19×19×19 k-mesh for the density of states): 15 s on 4 vCPUs (Intel Xeon)."]}}